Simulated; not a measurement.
{"formula": "SrScInCl6", "space_group": "P-31c", "property": "Bader charges", "method": {"name": "r²SCAN+rVV10, with Bader's analysis of the density", "program": "our DFT code", "known_error": "In our tests on over 100 crystals, our DFT code's and VASP's mean charges of an element differed by 0.01 e in the median, and by about 0.3 e at most, in perchlorates, where our DFT code's match a calculation with all the electrons."}, "notes": ["A Bader charge is not an oxidation state: in a salt it's usually smaller, and in an alloy it also counts how the atoms share the space.", "Our own script averages the atoms' charges, and gives any maximum of the density on a bond between two like atoms of a non-metal or metalloid to those atoms.", "The remaining notes are on the crystal's structure and ground state.", "The gap of a halide in r²SCAN+rVV10 is typically 25 to 35% too narrow, by our tests."], "structure": {"cell": {"a": 7.141, "c": 12.386}, "sites": [["Sr", "2c", "1/3", "2/3", 0.25], ["Sc", "2d", "2/3", "1/3", 0.25], ["In", "2b", 0, 0, 0], ["Cl", "12i", 0.0406, 0.3907, 0.6329]], "relaxed_in": "r²SCAN+rVV10", "starting_structure": "a calculated one from the Alexandria database"}, "values": {"mean_charges_e": {"Sr": 1.64, "Sc": 2.02, "In": 0.85, "Cl": -0.75}, "mean_basin_volumes_Å3": {"Sr": 19.2, "Sc": 9.7, "In": 31.2, "Cl": 34.6}}, "ground_state": {"method": "r²SCAN+rVV10", "program": "our DFT code", "energy_above_hull_meV_per_atom": 48, "magnetic_order": "none"}, "notes_on_the_results": {"notes": ["The basins leave out 2% of the cell, where the density is under 0.001 electrons per bohr³."]}, "run_times": {"this_property": ["Our DFT code, r²SCAN+rVV10 single point with Bader charges (18 atoms, 75 k-points): 52 s on 4 vCPUs (Intel Xeon)."]}}